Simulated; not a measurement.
{"formula": "AgCr2PaO8", "space_group": "I-4m2", "property": "effective masses", "method": {"name": "r²SCAN without spin–orbit coupling or phonons, as the bare bands' conductivity masses, averaged over each edge's carriers at 300 K", "program": "The DFT code and BoltzTraP2 26.3.1", "known_error": "We have no test on magnets or on f bands, whose masses depend strongly on the functional."}, "notes": ["A carrier's mass is the harmonic mean over directions.", "The distance to the next band is the least at one k-point, among the states within 0.1 eV of the edge.", "A density-of-states mass is that of one band with both spins which would hold as many carriers.", "The moments are held in their order, which a real crystal may have lost at 300 K. Another order, even of nearly the same energy, can halve or double a heavy mass.", "In reality an actinide's 5f bands are much changed by spin–orbit coupling and by correlation, which are left out, so the figures for any edge that is made of them are only a rough guide.", "Coordinates of k are in the reciprocal axes of the conventional cell.", "The remaining notes are on the crystal's structure and ground state.", "Few compounds of Pa have been made, so a missing competing phase is likelier than usual.", "r²SCAN can choose the wrong magnetic order, or give one to a crystal that really has none."], "caution": "Some of these results are doubtful; see the notes after them.", "structure": {"cell": {"a": 7.041, "c": 6.436}, "sites": [["Ag", "2a", 0, 0, 0], ["Cr", "2b", 0, 0, 0.5], ["Cr", "2c", 0, 0.5, 0.25], ["Pa", "2d", 0, 0.5, 0.75], ["O", "8i", 0.2064, 0, 0.3455], ["O", "8i", 0.3198, 0, 0.9132]], "relaxed_in": "r²SCAN", "starting_structure": "a calculated one from the Alexandria database"}, "values": {"electron_mass_mₑ": 1.9, "electron_masses_by_direction_mₑ": {"in the ab plane": 4.4, "along c": 0.92}, "electron_density_of_states_mass_mₑ": 1.6, "effective_density_of_conduction_states_at_300_K_per_cm3": 4.9e+19, "conduction_bottom_at": "Γ", "distance_to_the_next_conduction_band_of_its_spin_eV": 0.34, "distance_to_the_conduction_bottom_of_the_other_spin_eV": 0.05, "hole_mass_mₑ": 2.7, "hole_masses_by_direction_mₑ": {"in the ab plane": 3.0, "along c": 2.3}, "hole_density_of_states_mass_mₑ": 1.6, "effective_density_of_valence_states_at_300_K_per_cm3": 5.3e+19, "valence_top_at": "zone-boundary point k = (1, 0, 0)", "distance_to_the_next_valence_band_of_its_spin_eV": 0.25, "distance_to_the_valence_top_of_the_other_spin_eV": 1.02}, "ground_state": {"method": "r²SCAN", "program": "dft", "energy_above_hull_meV_per_atom": 83, "magnetic_order": "ferromagnetic", "kind_of_order_is_decided_in_this_method": false}, "notes_on_the_results": {"notes": ["The gap of these bands, 0.51 eV, is well under HSE06's, 2.02, but HSE06 can overstate the gaps of such compounds, so either may be the nearer.", "The real crystal may be a metal, without these band edges.", "The remaining notes are on the crystal's structure and ground state.", "The magnetic order is undecided, since the lowest states are too close to rank with confidence.", "The gap depends on the order: in r²SCAN and on the same k-points, another state, with opposed spins and no net moment, has a gap that is 0.29 eV wider.", "Without a U, the gap in r²SCAN of a compound with moments on an open d shell can be several times too narrow."]}, "run_times": {"this_property": ["r²SCAN single point with band energies, 5 runs (12 atoms, 256 k-points, spin-polarised): from 8 s (bands at 40 k-points) to 71 s (bands at 320 k-points) on 16 vCPUs, summing to 2.5 min.", "BoltzTraP2, band interpolation and Boltzmann transport (12 atoms, 6 bands, 250 irreducible k-points): 7 s on 4 vCPUs (Intel Xeon).", "Together these used 41 vCPU-minutes."]}}